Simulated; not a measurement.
{"material": "amorphous Si₀.₉P₀.₁O₂.₀₅ on GaN", "family": "amorphous insulators on GaN and silicon carbide", "design": {"channel": "GaN", "host": "Si", "guest": "P", "share": 0.1, "nitrogen": 0}, "what": "one periodic stack of amorphous Si₀.₉P₀.₁O₂.₀₅ and GaN(0001), with two interfaces", "formula": "Ga120H18N120O91P4Si36", "method": "Quenched from the melt with the learned potential PET-MAD, and partly relaxed in r²SCAN with the channel's inner planes held. The barriers use this stack's line-up, HSE06 edges for the channel, and dielectric-dependent PBE0 edges for the vibrating glass. The channel is two mirrored halves, whose backs are capped with hydrogen and face each other across a gap.", "check_against_measurements": {"summary": "Barriers for holes were compared with 18 photoemission values from three groups, mostly of simple oxides on GaN. A change of insulator within one group's values was 0.63 eV off, against 1.03 eV for predicting no change, but among the metal oxides alone it was hardly better than predicting no change. Barriers for electrons failed the same check (1.6 eV off, no better than no change), and oxynitrides, the interface's own dipole and the other properties are unchecked.", "properties": {"barrier for holes": {"bar": "missed, with an error in a change of 0.63 eV, where 0.5 was allowed and predicting no change gives 1.03", "least_change_taken_as_resolved": "0.65 eV"}}, "failed": {"barrier for electrons": "an error in a change of 1.63 eV, against a bar of 0.50 and 1.60 for predicting no change"}}, "known_limit": "Against 12 measured cases on GaN and SiC, ten of this method's conduction edges were within about 0.8 eV, as often high as low. MgO's was about 3 eV too low, and that of an oxide of Al and Ti 1.5 eV too high. So a change in the barrier for electrons between insulators was no better than predicting none.", "caveats": ["By our own rule, a cell is partly crystallised if its cations' strongest Bragg peak is over half a perfect crystal's. Glassy ones have 0.15 to 0.4 of it, and some lie between.", "The hybrid's gaps of these glasses can miss those of real films by about 2 eV either way. Silica's is 9.9 eV against a measured 8.9 (Afanas'ev and Stesmans, 2000), and MgO's barriers on GaN are 2.3 eV for holes and 0.1 for electrons, against a measured 1.2 and 2.8 (Supardan and colleagues, 2019)."], "against_photoemission": "This very pair wasn't compared. In the check's SiO₂ on GaN, the barrier for holes is within 0.1 eV of the median of 2 series of measurements (whose values span 1.2 eV). This design may miss by another amount.", "quench_ps": 13.8, "partly_crystallised": false, "strongest_bragg_peak_of_the_cations": 0.231, "barriers_ev": {"electrons": 4.247, "holes": 2.315}, "r2scan_gap_at_one_k_point_ev": 2.077, "largest_force_left_ev_angstrom": 0.118, "structure_from_learned_potential": {"lattice_angstrom": [[9.567, 5.524, 0.0], [-9.567, 5.524, 0.0], [0.0, 0.0, 47.263]], "sites_fractional": [["Ga", 0.9972, 0.4997, 0.594], ["Ga", 0.1651, 0.8323, 0.5966], ["Ga", 0.9996, 0.0107, 0.5922], ["Ga", 0.1734, 0.3456, 0.5931], ["Ga", 0.3201, 0.6513, 0.5915], ["Ga", 0.3347, 0.1757, 0.5949], ["Ga", 0.505, 0.5089, 0.5923], ["Ga", 0.6656, 0.8341, 0.5921], ["Ga", 0.5007, 0.0013, 0.5929], ["Ga", 0.6679, 0.3335, 0.5903], ["Ga", 0.8312, 0.667, 0.5922], ["Ga", 0.842, 0.1639, 0.5973], ["N", 0.1624, 0.6674, 0.5804], ["N", 0.3329, 0.0038, 0.5827], ["N", 0.1716, 0.175, 0.5797], ["N", 0.3377, 0.4987, 0.5764], ["N", 0.49, 0.8279, 0.5811], ["N", 0.5029, 0.3384, 0.5804], ["N", 0.6704, 0.6727, 0.5785], ["N", 0.8293, 0.0006, 0.5783], ["N", 0.6686, 0.1649, 0.5804], ["N", 0.8333, 0.5002, 0.5782], ["N", 0.0016, 0.8389, 0.5819], ["N", 0.0012, 0.3343, 0.5814], ["Ga", 0.1656, 0.6668, 0.5389], ["Ga", 0.3328, 0.0005, 0.5397], ["Ga", 0.1678, 0.1684, 0.5387], ["Ga", 0.3336, 0.4992, 0.5369], ["Ga", 0.4987, 0.8324, 0.5389], ["Ga", 0.4998, 0.3341, 0.5387], ["Ga", 0.6672, 0.6675, 0.538], ["Ga", 0.8329, 0.0008, 0.5382], ["Ga", 0.668, 0.166, 0.5389], ["Ga", 0.8338, 0.5002, 0.5379], ["Ga", 0.0004, 0.8342, 0.5395], ["Ga", 0.9996, 0.3328, 0.5395], ["N", 0.0, 0.5, 0.5252], ["N", 0.1667, 0.8333, 0.5252], ["N", 0.0, 0.0, 0.5252], ["N", 0.1667, 0.3333, 0.5252], ["N", 0.3333, 0.6667, 0.5252], ["N", 0.3333, 0.1667, 0.5252], ["N", 0.5, 0.5, 0.5252], ["N", 0.6667, 0.8333, 0.5252], ["N", 0.5, 0.0, 0.5252], ["N", 0.6667, 0.3333, 0.5252], ["N", 0.8333, 0.6667, 0.5252], ["N", 0.8333, 0.1667, 0.5252], ["Ga", 0.0, 0.5, 0.4837], ["Ga", 0.1667, 0.8333, 0.4837], ["Ga", 0.0, 0.0, 0.4837], ["Ga", 0.1667, 0.3333, 0.4837], ["Ga", 0.3333, 0.6667, 0.4837], ["Ga", 0.3333, 0.1667, 0.4837], ["Ga", 0.5, 0.5, 0.4837], ["Ga", 0.6667, 0.8333, 0.4837], ["Ga", 0.5, 0.0, 0.4837], ["Ga", 0.6667, 0.3333, 0.4837], ["Ga", 0.8333, 0.6667, 0.4837], ["Ga", 0.8333, 0.1667, 0.4837], ["N", 0.1667, 0.6667, 0.4702], ["N", 0.3333, 1.0, 0.4702], ["N", 0.1667, 0.1667, 0.4702], ["N", 0.3333, 0.5, 0.4702], ["N", 0.5, 0.8333, 0.4702], ["N", 0.5, 0.3333, 0.4702], ["N", 0.6667, 0.6667, 0.4702], ["N", 0.8333, 1.0, 0.4702], ["N", 0.6667, 0.1667, 0.4702], ["N", 0.8333, 0.5, 0.4702], ["N", 0.0, 0.8333, 0.4702], ["N", 1.0, 0.3333, 0.4702], ["Ga", 0.1667, 0.6667, 0.4288], ["Ga", 0.3333, 1.0, 0.4288], ["Ga", 0.1667, 0.1667, 0.4288], ["Ga", 0.3333, 0.5, 0.4288], ["Ga", 0.5, 0.8333, 0.4288], ["Ga", 0.5, 0.3333, 0.4288], ["Ga", 0.6667, 0.6667, 0.4288], ["Ga", 0.8333, 1.0, 0.4288], ["Ga", 0.6667, 0.1667, 0.4288], ["Ga", 0.8333, 0.5, 0.4288], ["Ga", 0.0, 0.8333, 0.4288], ["Ga", 1.0, 0.3333, 0.4288], ["N", 0.0, 0.5, 0.4153], ["N", 0.1667, 0.8333, 0.4153], ["N", 0.0, 0.0, 0.4153], ["N", 0.1667, 0.3333, 0.4153], ["N", 0.3333, 0.6667, 0.4153], ["N", 0.3333, 0.1667, 0.4153], ["N", 0.5, 0.5, 0.4153], ["N", 0.6667, 0.8333, 0.4153], ["N", 0.5, 0.0, 0.4153], ["N", 0.6667, 0.3333, 0.4153], ["N", 0.8333, 0.6667, 0.4153], ["N", 0.8333, 0.1667, 0.4153], ["Ga", 0.0, 0.5, 0.3738], ["Ga", 0.1667, 0.8333, 0.3738], ["Ga", 0.0, 0.0, 0.3738], ["Ga", 0.1667, 0.3333, 0.3738], ["Ga", 0.3333, 0.6667, 0.3738], ["Ga", 0.3333, 0.1667, 0.3738], ["Ga", 0.5, 0.5, 0.3738], ["Ga", 0.6667, 0.8333, 0.3738], ["Ga", 0.5, 0.0, 0.3738], ["Ga", 0.6667, 0.3333, 0.3738], ["Ga", 0.8333, 0.6667, 0.3738], ["Ga", 0.8333, 0.1667, 0.3738], ["N", 0.1667, 0.6667, 0.3603], ["N", 0.3333, 1.0, 0.3603], ["N", 0.1667, 0.1667, 0.3603], ["N", 0.3333, 0.5, 0.3603], ["N", 0.5, 0.8333, 0.3603], ["N", 0.5, 0.3333, 0.3603], ["N", 0.6667, 0.6667, 0.3603], ["N", 0.8333, 1.0, 0.3603], ["N", 0.6667, 0.1667, 0.3603], ["N", 0.8333, 0.5, 0.3603], ["N", 0.0, 0.8333, 0.3603], ["N", 1.0, 0.3333, 0.3603], ["H", 0.3333, 1.0, 0.3387], ["H", 0.1667, 0.1667, 0.3387], ["H", 0.3333, 0.5, 0.3387], ["H", 0.5, 0.8333, 0.3387], ["H", 0.6667, 0.6667, 0.3387], ["H", 0.6667, 0.1667, 0.3387], ["H", 0.8333, 0.5, 0.3387], ["H", 0.0, 0.8333, 0.3387], ["H", 1.0, 0.3333, 0.3387], ["Ga", 0.9967, 0.5008, 0.006], ["Ga", 0.1701, 0.8448, 0.0025], ["Ga", 0.0006, 0.0108, 0.9957], ["Ga", 0.1698, 0.3371, 0.9992], ["Ga", 0.3309, 0.6631, 0.0008], ["Ga", 0.3313, 0.164, 0.0007], ["Ga", 0.4958, 0.5018, 0.9982], ["Ga", 0.6595, 0.844, 0.9981], ["Ga", 0.5102, 0.9968, 0.0015], ["Ga", 0.6636, 0.3359, 0.0001], ["Ga", 0.8319, 0.6698, 0.9998], ["Ga", 0.8347, 0.1728, 0.9991], ["N", 0.1636, 0.6719, 0.0125], ["N", 0.3425, 0.999, 0.0145], ["N", 0.1646, 0.1681, 0.0131], ["N", 0.3314, 0.4997, 0.0153], ["N", 0.4932, 0.8259, 0.0157], ["N", 0.4955, 0.3342, 0.0132], ["N", 0.6653, 0.6739, 0.0111], ["N", 0.8317, 0.0029, 0.0121], ["N", 0.6674, 0.1717, 0.0139], ["N", 0.8312, 0.5022, 0.0146], ["N", 0.0016, 0.8428, 0.0115], ["N", 0.0014, 0.3364, 0.0136], ["Ga", 0.1682, 0.6683, 0.0555], ["Ga", 0.3356, 0.0006, 0.0556], ["Ga", 0.1657, 0.1667, 0.0542], ["Ga", 0.3334, 0.4993, 0.0552], ["Ga", 0.4998, 0.8321, 0.0558], ["Ga", 0.4989, 0.3338, 0.0545], ["Ga", 0.6651, 0.6677, 0.0536], ["Ga", 0.8331, 0.9997, 0.0538], ["Ga", 0.6671, 0.1678, 0.0549], ["Ga", 0.8316, 0.4999, 0.0558], ["Ga", 0.9997, 0.8355, 0.0542], ["Ga", 0.0006, 0.3319, 0.0553], ["N", 0.0, 0.5, 0.0685], ["N", 0.1667, 0.8333, 0.0685], ["N", 0.0, 0.0, 0.0685], ["N", 0.1667, 0.3333, 0.0685], ["N", 0.3333, 0.6667, 0.0685], ["N", 0.3333, 0.1667, 0.0685], ["N", 0.5, 0.5, 0.0685], ["N", 0.6667, 0.8333, 0.0685], ["N", 0.5, 0.0, 0.0685], ["N", 0.6667, 0.3333, 0.0685], ["N", 0.8333, 0.6667, 0.0685], ["N", 0.8333, 0.1667, 0.0685], ["Ga", 0.0, 0.5, 0.1099], ["Ga", 0.1667, 0.8333, 0.1099], ["Ga", 0.0, 0.0, 0.1099], ["Ga", 0.1667, 0.3333, 0.1099], ["Ga", 0.3333, 0.6667, 0.1099], ["Ga", 0.3333, 0.1667, 0.1099], ["Ga", 0.5, 0.5, 0.1099], ["Ga", 0.6667, 0.8333, 0.1099], ["Ga", 0.5, 0.0, 0.1099], ["Ga", 0.6667, 0.3333, 0.1099], ["Ga", 0.8333, 0.6667, 0.1099], ["Ga", 0.8333, 0.1667, 0.1099], ["N", 0.1667, 0.6667, 0.1234], ["N", 0.3333, 1.0, 0.1234], ["N", 0.1667, 0.1667, 0.1234], ["N", 0.3333, 0.5, 0.1234], ["N", 0.5, 0.8333, 0.1234], ["N", 0.5, 0.3333, 0.1234], ["N", 0.6667, 0.6667, 0.1234], ["N", 0.8333, 1.0, 0.1234], ["N", 0.6667, 0.1667, 0.1234], ["N", 0.8333, 0.5, 0.1234], ["N", 0.0, 0.8333, 0.1234], ["N", 1.0, 0.3333, 0.1234], ["Ga", 0.1667, 0.6667, 0.1649], ["Ga", 0.3333, 1.0, 0.1649], ["Ga", 0.1667, 0.1667, 0.1649], ["Ga", 0.3333, 0.5, 0.1649], ["Ga", 0.5, 0.8333, 0.1649], ["Ga", 0.5, 0.3333, 0.1649], ["Ga", 0.6667, 0.6667, 0.1649], ["Ga", 0.8333, 1.0, 0.1649], ["Ga", 0.6667, 0.1667, 0.1649], ["Ga", 0.8333, 0.5, 0.1649], ["Ga", 0.0, 0.8333, 0.1649], ["Ga", 1.0, 0.3333, 0.1649], ["N", 0.0, 0.5, 0.1784], ["N", 0.1667, 0.8333, 0.1784], ["N", 0.0, 0.0, 0.1784], ["N", 0.1667, 0.3333, 0.1784], ["N", 0.3333, 0.6667, 0.1784], ["N", 0.3333, 0.1667, 0.1784], ["N", 0.5, 0.5, 0.1784], ["N", 0.6667, 0.8333, 0.1784], ["N", 0.5, 0.0, 0.1784], ["N", 0.6667, 0.3333, 0.1784], ["N", 0.8333, 0.6667, 0.1784], ["N", 0.8333, 0.1667, 0.1784], ["Ga", 0.0, 0.5, 0.2198], ["Ga", 0.1667, 0.8333, 0.2198], ["Ga", 0.0, 0.0, 0.2198], ["Ga", 0.1667, 0.3333, 0.2198], ["Ga", 0.3333, 0.6667, 0.2198], ["Ga", 0.3333, 0.1667, 0.2198], ["Ga", 0.5, 0.5, 0.2198], ["Ga", 0.6667, 0.8333, 0.2198], ["Ga", 0.5, 0.0, 0.2198], ["Ga", 0.6667, 0.3333, 0.2198], ["Ga", 0.8333, 0.6667, 0.2198], ["Ga", 0.8333, 0.1667, 0.2198], ["N", 0.1667, 0.6667, 0.2334], ["N", 0.3333, 1.0, 0.2334], ["N", 0.1667, 0.1667, 0.2334], ["N", 0.3333, 0.5, 0.2334], ["N", 0.5, 0.8333, 0.2334], ["N", 0.5, 0.3333, 0.2334], ["N", 0.6667, 0.6667, 0.2334], ["N", 0.8333, 1.0, 0.2334], ["N", 0.6667, 0.1667, 0.2334], ["N", 0.8333, 0.5, 0.2334], ["N", 0.0, 0.8333, 0.2334], ["N", 1.0, 0.3333, 0.2334], ["H", 0.3333, 1.0, 0.2549], ["H", 0.1667, 0.1667, 0.2549], ["H", 0.3333, 0.5, 0.2549], ["H", 0.5, 0.8333, 0.2549], ["H", 0.6667, 0.6667, 0.2549], ["H", 0.6667, 0.1667, 0.2549], ["H", 0.8333, 0.5, 0.2549], ["H", 0.0, 0.8333, 0.2549], ["H", 1.0, 0.3333, 0.2549], ["O", 0.149, 0.6156, 0.839], ["O", 0.8315, 0.6309, 0.7191], ["Si", 0.9989, 0.0544, 0.654], ["O", 0.8449, 0.1228, 0.8608], ["Si", 0.9473, 0.8174, 0.8893], ["Si", 0.8379, 0.4261, 0.899], ["O", 0.0054, 0.1931, 0.9085], ["O", 0.8789, 0.2172, 0.7732], ["O", 0.8294, 0.1463, 0.7028], ["O", 0.0592, 0.795, 0.6888], ["Si", 0.2957, 0.4603, 0.7448], ["Si", 0.4203, 0.0346, 0.853], ["O", 0.3951, 0.2949, 0.6864], ["Si", 0.3048, 0.1018, 0.9342], ["Si", 0.2882, 0.1813, 0.6642], ["O", 0.6733, 0.8232, 0.8817], ["Si", 0.7236, 0.7771, 0.8528], ["O", 0.9802, 0.0411, 0.9585], ["O", 0.2575, 0.1905, 0.8142], ["Si", 0.9243, 0.6458, 0.9361], ["O", 0.2649, 0.3194, 0.7614], ["O", 0.4193, 0.7467, 0.6472], ["Si", 0.819, 0.4945, 0.6416], ["O", 0.475, 0.1079, 0.8224], ["Si", 0.7264, 0.1681, 0.868], ["O", 0.5902, 0.3896, 0.8199], ["O", 0.0141, 0.8608, 0.7414], ["O", 0.1372, 0.1719, 0.6701], ["O", 0.1043, 0.8429, 0.8869], ["Si", 0.7145, 0.8787, 0.7914], ["Si", 0.1328, 0.8832, 0.6602], ["O", 0.6805, 0.3948, 0.9065], ["O", 0.0222, 0.8306, 0.7945], ["O", 0.4587, 0.499, 0.961], ["O", 0.3712, 0.6588, 0.867], ["O", 0.3203, 0.9743, 0.9204], ["O", 0.6625, 0.3703, 0.9632], ["Si", 0.1907, 0.8235, 0.9126], ["P", 0.6441, 0.8397, 0.9137], ["O", 0.6761, 0.7664, 0.9357], ["O", 0.4401, 0.251, 0.929], ["O", 0.6718, 0.2117, 0.6804], ["Si", 0.7114, 0.1426, 0.7704], ["O", 0.7431, 0.8972, 0.7219], ["Si", 0.0065, 0.2125, 0.8744], ["O", 0.8046, 0.2661, 0.8953], ["O", 0.1, 0.0702, 0.7708], ["O", 0.9477, 0.3952, 0.8193], ["O", 0.3687, 0.5156, 0.6749], ["O", 0.1712, 0.8107, 0.635], ["O", 0.8615, 0.6749, 0.9075], ["O", 0.8324, 0.1975, 0.9612], ["O", 0.7855, 0.6071, 0.6288], ["O", 0.3368, 0.585, 0.767], ["O", 0.3915, 0.3595, 0.8558], ["Si", 0.003, 0.7381, 0.7203], ["Si", 0.439, 0.6348, 0.7937], ["Si", 0.0233, 0.075, 0.9257], ["O", 0.0755, 0.6485, 0.7297], ["O", 0.9288, 0.504, 0.9273], ["O", 0.3377, 0.2247, 0.6319], ["Si", 0.049, 0.4908, 0.7356], ["O", 0.9057, 0.3826, 0.7198], ["P", 0.7664, 0.9885, 0.6979], ["O", 0.3205, 0.642, 0.9631], ["O", 0.3189, 0.523, 0.916], ["O", 0.6803, 0.8816, 0.6293], ["O", 0.719, 0.2667, 0.8432], ["O", 0.0486, 0.4773, 0.7697], ["O", 0.6788, 0.3288, 0.6326], ["Si", 0.5096, 0.465, 0.8338], ["O", 0.0659, 0.3761, 0.8663], ["O", 0.9574, 0.4974, 0.6316], ["Si", 0.6152, 0.2575, 0.8181], ["O", 0.7291, 0.8697, 0.8257], ["O", 0.8784, 0.8032, 0.8586], ["O", 0.6012, 0.9607, 0.97], ["O", 0.2695, 0.0282, 0.6706], ["P", 0.7318, 0.5022, 0.7015], ["O", 0.6197, 0.5331, 0.6895], ["Si", 0.6802, 0.1882, 0.6475], ["O", 0.5581, 0.0591, 0.8719], ["Si", 0.6006, 0.2958, 0.9336], ["O", 0.4275, 0.4993, 0.8094], ["O", 0.2276, 0.7052, 0.9043], ["O", 0.2727, 0.0662, 0.9675], ["Si", 0.0174, 0.4717, 0.849], ["O", 0.719, 0.0024, 0.9189], ["O", 0.6747, 0.3667, 0.7172], ["Si", 0.3215, 0.5038, 0.9504], ["O", 0.6627, 0.1454, 0.7383], ["O", 0.0892, 0.7686, 0.9407], ["O", 0.8129, 0.1898, 0.6347], ["O", 0.8205, 0.5033, 0.6759], ["O", 0.6232, 0.9367, 0.6806], ["O", 0.1827, 0.1162, 0.9199], ["Si", 0.994, 0.3474, 0.7913], ["O", 0.3206, 0.0983, 0.8627], ["Si", 0.7535, 0.2455, 0.7119], ["Si", 0.267, 0.2003, 0.8491], ["O", 0.9184, 0.5041, 0.8698], ["O", 0.6623, 0.9891, 0.7837], ["O", 0.1728, 0.4597, 0.7255], ["O", 0.8549, 0.9063, 0.7746], ["O", 0.0243, 0.9253, 0.6454], ["O", 0.62, 0.6122, 0.8479], ["O", 0.8444, 0.6489, 0.9631], ["O", 0.9354, 0.9358, 0.9065], ["O", 0.3304, 0.8687, 0.8497], ["Si", 0.4483, 0.4557, 0.6938], ["O", 0.4875, 0.8006, 0.913], ["O", 0.2393, 0.5138, 0.6244], ["O", 0.1829, 0.3624, 0.9612], ["O", 0.6695, 0.2436, 0.7875], ["O", 0.9912, 0.1143, 0.6233], ["O", 0.098, 0.2911, 0.8011], ["Si", 0.5682, 0.8909, 0.6487], ["O", 0.3989, 0.7269, 0.8141], ["O", 0.5442, 0.027, 0.6365], ["O", 0.595, 0.7266, 0.7816], ["O", 0.502, 0.5699, 0.6278], ["O", 0.4275, 0.4891, 0.7255], ["O", 0.1147, 0.167, 0.8606], ["P", 0.998, 0.9087, 0.7726], ["Si", 0.6931, 0.0826, 0.9457], ["Si", 0.3809, 0.581, 0.6441], ["O", 0.8659, 0.9839, 0.6747], ["Si", 0.1824, 0.2193, 0.7878], ["O", 0.5995, 0.1468, 0.9348], ["Si", 0.3479, 0.6646, 0.9006], ["Si", 0.3132, 0.7192, 0.8423]]}, "structure_after_r2scan": {"lattice_angstrom": [[9.567, 5.524, 0.0], [-9.567, 5.524, 0.0], [0.0, 0.0, 47.263]], "sites_fractional": [["Ga", 0.9969, 0.4979, 0.5946], ["Ga", 0.1657, 0.8301, 0.5976], ["Ga", 0.0005, 0.01, 0.5928], ["Ga", 0.1742, 0.3452, 0.594], ["Ga", 0.3218, 0.6508, 0.5925], ["Ga", 0.3332, 0.1712, 0.5944], ["Ga", 0.5047, 0.5057, 0.5923], ["Ga", 0.6676, 0.8335, 0.5919], ["Ga", 0.5005, 0.9989, 0.5931], ["Ga", 0.6672, 0.3318, 0.5907], ["Ga", 0.8309, 0.6647, 0.593], ["Ga", 0.8398, 0.1638, 0.5963], ["N", 0.1631, 0.6654, 0.581], ["N", 0.3326, 0.0002, 0.5825], ["N", 0.1714, 0.1748, 0.5798], ["N", 0.3384, 0.4993, 0.5767], ["N", 0.4915, 0.827, 0.5812], ["N", 0.5021, 0.3354, 0.5804], ["N", 0.6704, 0.6706, 0.5787], ["N", 0.8313, 0.001, 0.5785], ["N", 0.6678, 0.1636, 0.5803], ["N", 0.8331, 0.4984, 0.5785], ["N", 0.0021, 0.8372, 0.5826], ["N", 0.002, 0.3336, 0.5815], ["Ga", 0.1658, 0.6667, 0.5393], ["Ga", 0.3327, 0.9998, 0.5398], ["Ga", 0.1678, 0.1688, 0.5389], ["Ga", 0.3336, 0.4993, 0.5371], ["Ga", 0.4987, 0.8321, 0.539], ["Ga", 0.4999, 0.3338, 0.5388], ["Ga", 0.6673, 0.6672, 0.5382], ["Ga", 0.8333, 0.0009, 0.5382], ["Ga", 0.6677, 0.166, 0.5388], ["Ga", 0.8339, 0.5001, 0.5381], ["Ga", 0.0007, 0.8341, 0.5399], ["Ga", 0.0002, 0.3331, 0.5396], ["N", 0.0, 0.5, 0.5252], ["N", 0.1667, 0.8333, 0.5252], ["N", 0.0, 0.0, 0.5252], ["N", 0.1667, 0.3333, 0.5252], ["N", 0.3333, 0.6667, 0.5252], ["N", 0.3333, 0.1667, 0.5252], ["N", 0.5, 0.5, 0.5252], ["N", 0.6667, 0.8333, 0.5252], ["N", 0.5, 0.0, 0.5252], ["N", 0.6667, 0.3333, 0.5252], ["N", 0.8333, 0.6667, 0.5252], ["N", 0.8333, 0.1667, 0.5252], ["Ga", 0.0, 0.5, 0.4837], ["Ga", 0.1667, 0.8333, 0.4837], ["Ga", 0.0, 0.0, 0.4837], ["Ga", 0.1667, 0.3333, 0.4837], ["Ga", 0.3333, 0.6667, 0.4837], ["Ga", 0.3333, 0.1667, 0.4837], ["Ga", 0.5, 0.5, 0.4837], ["Ga", 0.6667, 0.8333, 0.4837], ["Ga", 0.5, 0.0, 0.4837], ["Ga", 0.6667, 0.3333, 0.4837], ["Ga", 0.8333, 0.6667, 0.4837], ["Ga", 0.8333, 0.1667, 0.4837], ["N", 0.1667, 0.6667, 0.4702], ["N", 0.3333, 1.0, 0.4702], ["N", 0.1667, 0.1667, 0.4702], ["N", 0.3333, 0.5, 0.4702], ["N", 0.5, 0.8333, 0.4702], ["N", 0.5, 0.3333, 0.4702], ["N", 0.6667, 0.6667, 0.4702], ["N", 0.8333, 1.0, 0.4702], ["N", 0.6667, 0.1667, 0.4702], ["N", 0.8333, 0.5, 0.4702], ["N", 0.0, 0.8333, 0.4702], ["N", 1.0, 0.3333, 0.4702], ["Ga", 0.1667, 0.6667, 0.4288], ["Ga", 0.3333, 1.0, 0.4288], ["Ga", 0.1667, 0.1667, 0.4288], ["Ga", 0.3333, 0.5, 0.4288], ["Ga", 0.5, 0.8333, 0.4288], ["Ga", 0.5, 0.3333, 0.4288], ["Ga", 0.6667, 0.6667, 0.4288], ["Ga", 0.8333, 1.0, 0.4288], ["Ga", 0.6667, 0.1667, 0.4288], ["Ga", 0.8333, 0.5, 0.4288], ["Ga", 0.0, 0.8333, 0.4288], ["Ga", 1.0, 0.3333, 0.4288], ["N", 0.0, 0.5, 0.4153], ["N", 0.1667, 0.8333, 0.4153], ["N", 0.0, 0.0, 0.4153], ["N", 0.1667, 0.3333, 0.4153], ["N", 0.3333, 0.6667, 0.4153], ["N", 0.3333, 0.1667, 0.4153], ["N", 0.5, 0.5, 0.4153], ["N", 0.6667, 0.8333, 0.4153], ["N", 0.5, 0.0, 0.4153], ["N", 0.6667, 0.3333, 0.4153], ["N", 0.8333, 0.6667, 0.4153], ["N", 0.8333, 0.1667, 0.4153], ["Ga", 0.0, 0.5, 0.3738], ["Ga", 0.1667, 0.8333, 0.3738], ["Ga", 0.0, 0.0, 0.3738], ["Ga", 0.1667, 0.3333, 0.3738], ["Ga", 0.3333, 0.6667, 0.3738], ["Ga", 0.3333, 0.1667, 0.3738], ["Ga", 0.5, 0.5, 0.3738], ["Ga", 0.6667, 0.8333, 0.3738], ["Ga", 0.5, 0.0, 0.3738], ["Ga", 0.6667, 0.3333, 0.3738], ["Ga", 0.8333, 0.6667, 0.3738], ["Ga", 0.8333, 0.1667, 0.3738], ["N", 0.1667, 0.6667, 0.3603], ["N", 0.3333, 1.0, 0.3603], ["N", 0.1667, 0.1667, 0.3603], ["N", 0.3333, 0.5, 0.3603], ["N", 0.5, 0.8333, 0.3603], ["N", 0.5, 0.3333, 0.3603], ["N", 0.6667, 0.6667, 0.3603], ["N", 0.8333, 1.0, 0.3603], ["N", 0.6667, 0.1667, 0.3603], ["N", 0.8333, 0.5, 0.3603], ["N", 0.0, 0.8333, 0.3603], ["N", 1.0, 0.3333, 0.3603], ["H", 0.3333, 1.0, 0.3387], ["H", 0.1667, 0.1667, 0.3387], ["H", 0.3333, 0.5, 0.3387], ["H", 0.5, 0.8333, 0.3387], ["H", 0.6667, 0.6667, 0.3387], ["H", 0.6667, 0.1667, 0.3387], ["H", 0.8333, 0.5, 0.3387], ["H", 0.0, 0.8333, 0.3387], ["H", 1.0, 0.3333, 0.3387], ["Ga", 0.9971, 0.5012, 0.0056], ["Ga", 0.1725, 0.8494, 1.0], ["Ga", 0.9975, 0.0052, 0.9963], ["Ga", 0.1683, 0.3334, 0.9997], ["Ga", 0.3294, 0.6599, 0.0006], ["Ga", 0.3284, 0.1576, 0.0008], ["Ga", 0.4946, 0.4979, 0.9985], ["Ga", 0.659, 0.8408, 0.9978], ["Ga", 0.5106, 0.9927, 0.002], ["Ga", 0.6626, 0.3325, 0.0006], ["Ga", 0.8313, 0.667, 0.0001], ["Ga", 0.8346, 0.1704, 0.9989], ["N", 0.1641, 0.6734, 0.0119], ["N", 0.3446, 0.9979, 0.0149], ["N", 0.1635, 0.1639, 0.0131], ["N", 0.3305, 0.497, 0.0155], ["N", 0.4922, 0.8215, 0.0159], ["N", 0.4933, 0.3297, 0.0131], ["N", 0.6643, 0.6708, 0.0112], ["N", 0.8306, 0.0006, 0.0124], ["N", 0.6678, 0.1684, 0.0139], ["N", 0.8301, 0.4991, 0.0149], ["N", 0.0013, 0.8394, 0.0117], ["N", 0.0006, 0.3353, 0.0135], ["Ga", 0.1684, 0.6692, 0.0549], ["Ga", 0.3355, 1.0, 0.0556], ["Ga", 0.1657, 0.1662, 0.0543], ["Ga", 0.3333, 0.4993, 0.0552], ["Ga", 0.4996, 0.8315, 0.0558], ["Ga", 0.4985, 0.3332, 0.0544], ["Ga", 0.665, 0.6676, 0.0535], ["Ga", 0.8329, 0.9994, 0.0538], ["Ga", 0.6672, 0.1673, 0.0549], ["Ga", 0.8316, 0.4996, 0.0558], ["Ga", 0.0003, 0.8352, 0.054], ["Ga", 0.0002, 0.3319, 0.0551], ["N", 0.0, 0.5, 0.0685], ["N", 0.1667, 0.8333, 0.0685], ["N", 0.0, 0.0, 0.0685], ["N", 0.1667, 0.3333, 0.0685], ["N", 0.3333, 0.6667, 0.0685], ["N", 0.3333, 0.1667, 0.0685], ["N", 0.5, 0.5, 0.0685], ["N", 0.6667, 0.8333, 0.0685], ["N", 0.5, 0.0, 0.0685], ["N", 0.6667, 0.3333, 0.0685], ["N", 0.8333, 0.6667, 0.0685], ["N", 0.8333, 0.1667, 0.0685], ["Ga", 0.0, 0.5, 0.1099], ["Ga", 0.1667, 0.8333, 0.1099], ["Ga", 0.0, 0.0, 0.1099], ["Ga", 0.1667, 0.3333, 0.1099], ["Ga", 0.3333, 0.6667, 0.1099], ["Ga", 0.3333, 0.1667, 0.1099], ["Ga", 0.5, 0.5, 0.1099], ["Ga", 0.6667, 0.8333, 0.1099], ["Ga", 0.5, 0.0, 0.1099], ["Ga", 0.6667, 0.3333, 0.1099], ["Ga", 0.8333, 0.6667, 0.1099], ["Ga", 0.8333, 0.1667, 0.1099], ["N", 0.1667, 0.6667, 0.1234], ["N", 0.3333, 1.0, 0.1234], ["N", 0.1667, 0.1667, 0.1234], ["N", 0.3333, 0.5, 0.1234], ["N", 0.5, 0.8333, 0.1234], ["N", 0.5, 0.3333, 0.1234], ["N", 0.6667, 0.6667, 0.1234], ["N", 0.8333, 1.0, 0.1234], ["N", 0.6667, 0.1667, 0.1234], ["N", 0.8333, 0.5, 0.1234], ["N", 0.0, 0.8333, 0.1234], ["N", 1.0, 0.3333, 0.1234], ["Ga", 0.1667, 0.6667, 0.1649], ["Ga", 0.3333, 1.0, 0.1649], ["Ga", 0.1667, 0.1667, 0.1649], ["Ga", 0.3333, 0.5, 0.1649], ["Ga", 0.5, 0.8333, 0.1649], ["Ga", 0.5, 0.3333, 0.1649], ["Ga", 0.6667, 0.6667, 0.1649], ["Ga", 0.8333, 1.0, 0.1649], ["Ga", 0.6667, 0.1667, 0.1649], ["Ga", 0.8333, 0.5, 0.1649], ["Ga", 0.0, 0.8333, 0.1649], ["Ga", 1.0, 0.3333, 0.1649], ["N", 0.0, 0.5, 0.1784], ["N", 0.1667, 0.8333, 0.1784], ["N", 0.0, 0.0, 0.1784], ["N", 0.1667, 0.3333, 0.1784], ["N", 0.3333, 0.6667, 0.1784], ["N", 0.3333, 0.1667, 0.1784], ["N", 0.5, 0.5, 0.1784], ["N", 0.6667, 0.8333, 0.1784], ["N", 0.5, 0.0, 0.1784], ["N", 0.6667, 0.3333, 0.1784], ["N", 0.8333, 0.6667, 0.1784], ["N", 0.8333, 0.1667, 0.1784], ["Ga", 0.0, 0.5, 0.2198], ["Ga", 0.1667, 0.8333, 0.2198], ["Ga", 0.0, 0.0, 0.2198], ["Ga", 0.1667, 0.3333, 0.2198], ["Ga", 0.3333, 0.6667, 0.2198], ["Ga", 0.3333, 0.1667, 0.2198], ["Ga", 0.5, 0.5, 0.2198], ["Ga", 0.6667, 0.8333, 0.2198], ["Ga", 0.5, 0.0, 0.2198], ["Ga", 0.6667, 0.3333, 0.2198], ["Ga", 0.8333, 0.6667, 0.2198], ["Ga", 0.8333, 0.1667, 0.2198], ["N", 0.1667, 0.6667, 0.2334], ["N", 0.3333, 1.0, 0.2334], ["N", 0.1667, 0.1667, 0.2334], ["N", 0.3333, 0.5, 0.2334], ["N", 0.5, 0.8333, 0.2334], ["N", 0.5, 0.3333, 0.2334], ["N", 0.6667, 0.6667, 0.2334], ["N", 0.8333, 1.0, 0.2334], ["N", 0.6667, 0.1667, 0.2334], ["N", 0.8333, 0.5, 0.2334], ["N", 0.0, 0.8333, 0.2334], ["N", 1.0, 0.3333, 0.2334], ["H", 0.3333, 1.0, 0.2549], ["H", 0.1667, 0.1667, 0.2549], ["H", 0.3333, 0.5, 0.2549], ["H", 0.5, 0.8333, 0.2549], ["H", 0.6667, 0.6667, 0.2549], ["H", 0.6667, 0.1667, 0.2549], ["H", 0.8333, 0.5, 0.2549], ["H", 0.0, 0.8333, 0.2549], ["H", 1.0, 0.3333, 0.2549], ["O", 0.1357, 0.5946, 0.8403], ["O", 0.8377, 0.6139, 0.7211], ["Si", 0.0031, 0.0418, 0.656], ["O", 0.8347, 0.1016, 0.862], ["Si", 0.9385, 0.7974, 0.8895], ["Si", 0.8239, 0.404, 0.8998], ["O", 0.9963, 0.1735, 0.9094], ["O", 0.8717, 0.1969, 0.774], ["O", 0.826, 0.1336, 0.7042], ["O", 0.0683, 0.7798, 0.691], ["Si", 0.283, 0.4284, 0.7461], ["Si", 0.4101, 0.0121, 0.8542], ["O", 0.4084, 0.2923, 0.6839], ["Si", 0.2926, 0.0771, 0.9357], ["Si", 0.2922, 0.1679, 0.6648], ["O", 0.6674, 0.802, 0.8829], ["Si", 0.7135, 0.7543, 0.8535], ["O", 0.9709, 0.0217, 0.9589], ["O", 0.2475, 0.1668, 0.816], ["Si", 0.9134, 0.627, 0.9365], ["O", 0.2548, 0.29, 0.7632], ["O", 0.422, 0.737, 0.6458], ["Si", 0.8167, 0.4887, 0.6423], ["O", 0.4645, 0.0848, 0.8237], ["Si", 0.7155, 0.146, 0.8693], ["O", 0.5783, 0.3661, 0.8209], ["O", 0.0168, 0.8414, 0.7438], ["O", 0.1429, 0.1597, 0.6719], ["O", 0.0947, 0.8208, 0.8873], ["Si", 0.7029, 0.8523, 0.7919], ["Si", 0.1389, 0.8718, 0.6625], ["O", 0.6651, 0.3709, 0.9068], ["O", 0.0177, 0.8095, 0.7971], ["O", 0.4545, 0.4858, 0.9614], ["O", 0.362, 0.6375, 0.8671], ["O", 0.3109, 0.9529, 0.9213], ["O", 0.6613, 0.3573, 0.9634], ["Si", 0.1816, 0.8022, 0.9129], ["P", 0.6369, 0.8229, 0.9144], ["O", 0.6703, 0.7556, 0.9374], ["O", 0.428, 0.2285, 0.9331], ["O", 0.6747, 0.2023, 0.6805], ["Si", 0.7043, 0.1217, 0.7711], ["O", 0.7371, 0.8828, 0.7225], ["Si", 0.9966, 0.192, 0.8754], ["O", 0.7935, 0.2447, 0.8966], ["O", 0.0785, 0.0453, 0.7738], ["O", 0.9351, 0.3708, 0.8207], ["O", 0.3764, 0.5162, 0.6766], ["O", 0.1786, 0.8067, 0.6359], ["O", 0.8505, 0.6556, 0.9079], ["O", 0.8299, 0.1847, 0.9607], ["O", 0.7834, 0.6013, 0.6293], ["O", 0.3232, 0.5542, 0.7678], ["O", 0.3825, 0.3365, 0.8575], ["Si", 0.0092, 0.7216, 0.7223], ["Si", 0.4245, 0.6089, 0.7946], ["Si", 0.0149, 0.0555, 0.9262], ["O", 0.0809, 0.6313, 0.7316], ["O", 0.9138, 0.4828, 0.9282], ["O", 0.3333, 0.1998, 0.632], ["Si", 0.0437, 0.47, 0.7374], ["O", 0.899, 0.3701, 0.7212], ["P", 0.7648, 0.9765, 0.6987], ["O", 0.3181, 0.6305, 0.963], ["O", 0.3135, 0.5053, 0.9163], ["O", 0.6829, 0.8727, 0.6294], ["O", 0.7069, 0.2454, 0.8449], ["O", 0.0396, 0.457, 0.7715], ["O", 0.6788, 0.322, 0.6329], ["Si", 0.499, 0.4421, 0.8351], ["O", 0.0552, 0.3554, 0.8675], ["O", 0.9563, 0.4944, 0.6321], ["Si", 0.6044, 0.2346, 0.8194], ["O", 0.715, 0.8448, 0.8264], ["O", 0.8695, 0.7826, 0.8589], ["O", 0.6004, 0.9497, 0.9705], ["O", 0.275, 0.0171, 0.6732], ["P", 0.7313, 0.4914, 0.703], ["O", 0.6228, 0.5324, 0.6934], ["Si", 0.6824, 0.1815, 0.6476], ["O", 0.5476, 0.0366, 0.8733], ["Si", 0.5907, 0.2769, 0.9348], ["O", 0.4156, 0.4768, 0.8111], ["O", 0.2198, 0.6849, 0.9048], ["O", 0.2539, 0.0359, 0.9691], ["Si", 0.0051, 0.4498, 0.8502], ["O", 0.71, 0.9861, 0.9187], ["O", 0.6689, 0.3523, 0.7174], ["Si", 0.3176, 0.4909, 0.9507], ["O", 0.6564, 0.1304, 0.7392], ["O", 0.0796, 0.7474, 0.9409], ["O", 0.8146, 0.1846, 0.6341], ["O", 0.8152, 0.4939, 0.6765], ["O", 0.6239, 0.9269, 0.6805], ["O", 0.1749, 0.0966, 0.9209], ["Si", 0.9846, 0.3259, 0.7928], ["O", 0.3108, 0.0755, 0.8643], ["Si", 0.7487, 0.2317, 0.7129], ["Si", 0.2573, 0.1778, 0.8507], ["O", 0.906, 0.4822, 0.8709], ["O", 0.6573, 0.9672, 0.7838], ["O", 0.1584, 0.4263, 0.7272], ["O", 0.8393, 0.8655, 0.7756], ["O", 0.0261, 0.9102, 0.6489], ["O", 0.6099, 0.5889, 0.8494], ["O", 0.8382, 0.6358, 0.9637], ["O", 0.9291, 0.9169, 0.9069], ["O", 0.3212, 0.8464, 0.8508], ["Si", 0.4496, 0.446, 0.6946], ["O", 0.4799, 0.7809, 0.9132], ["O", 0.2379, 0.5013, 0.6254], ["O", 0.1791, 0.3505, 0.9617], ["O", 0.6605, 0.2189, 0.7891], ["O", 0.995, 0.1008, 0.6254], ["O", 0.0896, 0.2713, 0.8029], ["Si", 0.5703, 0.8823, 0.6485], ["O", 0.381, 0.7013, 0.814], ["O", 0.547, 0.0196, 0.6364], ["O", 0.5793, 0.7022, 0.7823], ["O", 0.4963, 0.5475, 0.6289], ["O", 0.4131, 0.4553, 0.7266], ["O", 0.1048, 0.1456, 0.862], ["P", 0.9891, 0.8828, 0.7749], ["Si", 0.6896, 0.069, 0.9457], ["Si", 0.3808, 0.5693, 0.6448], ["O", 0.868, 0.9757, 0.6761], ["Si", 0.1701, 0.1946, 0.7899], ["O", 0.5901, 0.1285, 0.9361], ["Si", 0.3404, 0.6453, 0.9006], ["Si", 0.3004, 0.6963, 0.8427]]}, "definitions": "The barrier for holes is the channel's valence edge less the insulator's, and that for electrons is the insulator's conduction edge less the channel's. By our own rule, the glass's valence edge passes over one filled level for every 20 anions, which in oxides usually puts it 0.2 to 0.7 eV under the highest, and with nitrogen can put it further. Its conduction edge passes over up to as many empty levels that are spread over fewer than ten atoms.", "run_times": ["r²SCAN and HSE06 on the channel's crystal (4 atoms): 11 s on 16 vCPUs (Intel Xeon).", "melt, quench and vibrations of the glass with PET-MAD, 6 runs (116 atoms): 1,612 to 3,331 s each on 4 vCPUs (AMD EPYC, Intel Xeon).", "r²SCAN relaxation of the glass in the DFT code, 6 runs (116 atoms): 200 to 483 s each on 16 vCPUs (AMD EPYC).", "levels of the glass in the DFT code, once with HSE06 and twice with dielectric-dependent PBE0, 6 runs (116 atoms): 255 to 432 s each on 16 vCPUs (AMD EPYC, Intel Xeon).", "melt and quench of the insulator on the channel with PET-MAD, 10 runs (299 atoms): 1,452 to 3,161 s each on 16 vCPUs (AMD EPYC).", "r²SCAN relaxation of the stack in the DFT code, 10 runs (389 atoms): 347 to 1,696 s each on 16 vCPUs (AMD EPYC, Intel Xeon)."]}